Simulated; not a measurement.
{"formula": "TeS", "space_group": "P2_12_12_1", "property": "band gap under pressure", "method": {"name": "r²SCAN+rVV10, from cells of slightly less and more volume with the shape and atoms relaxed, at 0 K", "program": "dft", "known_error": "In our tests of r²SCAN on nine mostly stiff crystals without moments, the gap's dE/d ln V was on average 1.0 eV from the measured one and its dE/dP 7 meV per GPa, though a soft crystal's error per GPa can be many times that."}, "notes": ["Its molecules, chains or layers are only weakly bound to one another, so the modulus, and any slope per GPa, is rough.", "The slopes leave out spin–orbit coupling, which can change them.", "The remaining notes are on the crystal's structure and ground state.", "Without spin–orbit coupling, a narrow gap in r²SCAN+rVV10 of a compound of Sb, Te, Hg or Tl can be too wide as well as too narrow."], "structure": {"cell": {"a": 6.625, "b": 7.472, "c": 10.434}, "sites": [["Te", "4a", 0.2208, 0.0375, 0.3925], ["Te", "4a", 0.2554, 0.3637, 0.6928], ["S", "4a", 0.0764, 0.5583, 0.552], ["S", "4a", 0.1279, 0.0796, 0.6133]], "relaxed_in": "r²SCAN+rVV10", "starting_structure": "a calculated one from the Alexandria database"}, "values": {"gap_slope_with_pressure_meV_per_GPa": -343, "gap_slope_with_log_volume_eV": 2.94, "least_direct_gap_slope_with_log_volume_eV": 2.55, "hydrostatic_bulk_modulus_GPa": 8.6}, "ground_state": {"method": "r²SCAN+rVV10", "program": "dft", "energy_above_hull_meV_per_atom": 95, "band_gap_eV": 1.04, "band_gap_with_spin_orbit_eV": 0.97, "magnetic_order": "none"}, "notes_on_the_results": {"notes": ["With 2% less and more volume (steps of 0.02 in ln V), and the shape and atoms relaxed, the pressure changes by +0.19 and −0.16 GPa, which is a bulk modulus of 8.6 GPa. Each 1% of volume changes a by 0.30%, b by 0.83% and c by −0.13%.", "The r²SCAN+rVV10 gap changes by −61 meV when squeezed and by +57 meV when stretched, so dE/d ln V is 2.94 eV and dE/dP is −343.1 meV per GPa.", "The least direct gap changes by −54 meV when squeezed and by +48 meV when stretched, so its dE/d ln V is 2.55 eV and its dE/dP is −298.1 meV per GPa.", "The remaining notes are on the crystal's structure and ground state.", "Another structure of this formula, one built by analogy with a form of TeSe, in space group P1, lies 56 meV per atom below the crystal."]}, "run_times": {"this_property": ["r²SCAN+rVV10 relaxation in a fixed cell, 8 runs (16 atoms, 90 k-points): from 34 s (7 steps) to 59 s (8 steps) on 16 vCPUs (AMD EPYC), summing to 5.7 min.", "r²SCAN+rVV10 single point with band energies, 3 runs (16 atoms, 24 k-points, bands at 37 k-points): 12 to 15 s each on 16 vCPUs (AMD EPYC), summing to 40 s.", "Together these used 1.7 vCPU-hours."]}}